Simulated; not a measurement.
{"material": "amorphous SiO₂/largely crystalline HfO₂ with an oxide layer of 75% Ga and 25% Pr", "family": "dipole layers between amorphous silica and largely crystalline hafnia", "design": {"dopant": "Ga", "codopant": "Pr", "share": 25}, "added_cations_1e14_per_cm2": {"Ga": 5.44, "Pr": 1.81}, "method": "Learned potentials made this structure. NEP89 quenched the two films, and PET-MAD relaxed them, and then, with every mass set to 25 u, melted the middle of the stack at 5000 K, held it at 3200 K for 4.5 ps, cooled it to 1400 K in 9 ps and then to 100 K, and relaxed it. r²SCAN in our DFT code at 500 eV (PAW, Γ point, dipole correction) then relaxed it for up to 12 steps, towards 0.12 eV/Å. Atoms tagged 0 stayed where the potentials put them, and those tagged 2 moved as one body. The undoped stacks' and crystalline oxides' values were calculated beforehand in our DFT code, with the same PAW files. A threshold shift is the vacuum step of a blank, which is the same stack with a layer of HfO₂, less this stack's. The learned potential is poor for open 4f shells, so it melted La in place of Pr, and only the DFT relaxation tells the two apart. There Pr is trivalent, with its 4f electrons held in the core, so their levels are left out of the gap.", "check_against_measurements": "This method missed its check: for six elements, differences between mean shifts were 0.32 V off, where 0.25 was allowed and predicting no change gives 0.44. That supports a large change's direction, and not its size. The other quantities are unchecked. No measured shift was compared for Ga. No measured shift was compared for Pr.", "limits": "There is no silicon channel, gate metal or fixed charge, and the layer was put at the interface by hand. The potentials have no explicit long-range electrostatics. PET-MAD's energies favour large dipoles more than r²SCAN's do, so it probably exaggerates differences between layers. The slab's free faces can set its gap. The melt's height is fixed by an assumed volume for each oxide, which the added thickness mostly repeats.", "note": "This is one small glass. Its step scatters from glass to glass by 0.6 to 1.2 V, depending on the layer, so only the mean of many is a prediction. A state's shares are as our DFT code divides it among the atoms, and another division would give other shares.", "caution": "Some of these results are doubtful; see the notes after them.", "zero_of_the_shifts": "The blank only adds HfO₂ to HfO₂, which should shift nothing, yet its vacuum step lies 0.26 ± 0.05 V from that of the stack with no layer, for an unknown cause. So the zero of these shifts is unsure by about that much, and those from the blank were mostly more negative than the measured ones. This layer's mean shift is negative from the blank and positive from the stack with no layer, so the calculation doesn't show which way it moves a threshold.", "threshold_shift_of_all_cells_V": {"mean": -0.034, "standard_error": 0.068, "cells": 127, "mean_from_the_stack_with_no_layer": 0.227}, "r2SCAN": {"vacuum_step_hafnia_less_silica_eV": -1.885, "slab_gap_eV": 4.004, "highest_filled_state_shares": {"O": 0.94, "Si": 0.05, "Hf": 0.0, "Ga": 0.0, "Pr": 0.01}, "lowest_empty_state_shares": {"O": 0.39, "Si": 0.0, "Hf": 0.61, "Ga": 0.0, "Pr": 0.0}, "threshold_shift_V": 0.496, "largest_force_left_eV_per_angstrom": 0.107, "dopants": {"Ga": {"effective_coordination_number": 4.1, "oxygen_bond_angstrom": 1.849, "share_of_its_oxygens_on_Si": 0.33, "share_of_its_oxygens_on_Hf": 0.62}, "Pr": {"effective_coordination_number": 4.77, "oxygen_bond_angstrom": 2.404, "share_of_its_oxygens_on_Si": 0.67, "share_of_its_oxygens_on_Hf": 0.25}}, "Si_O_Si_bridges": 42, "oxygens_on_one_Si": 12, "O_O_bonds": 0}, "structure_from_the_learned_potentials": {"cell_angstrom": [10.5, 10.5, 29.0], "elements": "O O O Si O O Si Si O O O O O O Si O O Si Si O O O Si O O Si Si Si Si O O O Si Si O O O O O O O O O Si O Si O O O O O O Si Si Si O Si O Si O Si O O Si O Si Si O O O O O O O Hf O O O Hf O O O Hf O O O O Hf Hf Hf O Hf Hf Hf O Hf Hf O Hf O Hf Hf O O O Hf Hf O O O O O Hf O O O Hf O O O Hf Hf O Hf O Hf Hf O O O O O O O O O Hf O O O O O O O O O O O Ga O Pr O O Ga Pr O O Ga O O O Ga Ga Ga", "tags": "00101011101100111000011000001111010101111000110011001100011111110000110021212221121112122211212111211121221221111212221222212111111222112222121211111111111111111111", "positions_angstrom": [[1.993, 1.491, 8.955], [4.124, 2.274, 7.558], [0.246, 0.11, 11.41], [9.264, 4.665, 6.034], [7.347, 8.351, 12.456], [5.684, 2.677, 5.527], [4.914, 8.974, 9.277], [3.71, 4.4, 11.073], [8.709, 9.082, 10.254], [8.797, 4.752, 7.588], [4.032, 3.486, 12.338], [0.582, 5.648, 9.581], [2.145, 7.383, 8.018], [10.11, 0.345, 8.71], [5.906, 6.118, 9.622], [10.085, 8.549, 12.964], [3.581, 3.408, 9.804], [0.971, 0.713, 7.948], [4.201, 2.12, 5.952], [4.209, 0.537, 5.59], [8.827, 8.846, 6.044], [1.558, 8.398, 19.801], [8.69, 10.405, 9.311], [0.707, 1.694, 6.665], [6.186, 9.282, 6.023], [2.077, 8.446, 6.786], [9.853, 7.606, 6.353], [4.667, 9.713, 6.411], [4.494, 0.57, 14.115], [4.118, 6.354, 17.734], [7.141, 6.858, 10.369], [6.538, 4.857, 8.804], [0.854, 7.152, 8.983], [9.236, 2.472, 10.843], [7.365, 2.613, 7.657], [4.817, 5.532, 10.707], [4.688, 10.034, 8.0], [4.777, 2.089, 14.508], [2.03, 9.151, 12.348], [0.752, 8.109, 10.324], [4.004, 0.235, 12.541], [10.065, 7.369, 7.98], [2.804, 2.816, 5.379], [7.881, 3.848, 8.575], [6.194, 9.343, 10.204], [6.868, 9.946, 15.562], [1.689, 9.894, 7.39], [1.978, 3.761, 7.656], [8.408, 1.216, 10.218], [5.131, 7.381, 8.84], [3.549, 8.567, 6.11], [7.71, 10.076, 8.047], [3.612, 9.186, 11.945], [0.677, 4.74, 10.929], [2.926, 2.761, 8.525], [8.186, 3.61, 5.361], [1.425, 3.113, 6.271], [3.664, 9.199, 10.307], [9.878, 9.222, 14.458], [8.343, 9.654, 14.902], [7.357, 8.399, 10.883], [9.084, 2.412, 12.433], [6.696, 0.654, 16.612], [0.521, 9.037, 11.666], [9.304, 6.249, 5.617], [7.235, 2.443, 6.035], [7.643, 9.903, 6.436], [7.726, 0.898, 5.745], [8.496, 3.671, 10.026], [2.222, 4.971, 11.362], [0.268, 4.088, 5.7], [0.856, 7.983, 5.802], [8.368, 4.832, 23.587], [9.251, 8.312, 19.9], [1.824, 3.08, 23.211], [1.815, 4.807, 19.686], [8.366, 1.333, 23.582], [0.352, 10.081, 21.825], [9.738, 8.33, 22.112], [4.159, 8.279, 19.813], [6.578, 9.573, 18.924], [0.35, 3.082, 21.824], [5.352, 8.293, 18.034], [9.684, 10.173, 18.102], [9.559, 4.866, 20.014], [3.075, 10.087, 21.628], [1.649, 6.879, 17.767], [1.824, 10.08, 23.213], [1.824, 6.579, 23.207], [7.075, 6.58, 23.215], [7.181, 1.585, 19.283], [2.914, 3.205, 19.432], [4.49, 8.332, 22.109], [2.882, 10.076, 19.411], [3.118, 8.332, 23.579], [8.289, 10.244, 19.556], [8.34, 6.399, 19.5], [6.562, 6.805, 18.63], [7.071, 3.08, 23.212], [6.698, 4.273, 16.831], [5.538, 1.176, 18.212], [8.534, 3.151, 19.509], [0.676, 1.331, 23.639], [4.255, 10.104, 17.871], [3.119, 4.83, 23.577], [9.738, 1.33, 22.112], [0.284, 8.351, 18.218], [5.927, 8.334, 23.639], [5.6, 3.079, 21.821], [6.253, 8.54, 16.211], [9.597, 1.37, 20.032], [0.458, 10.44, 14.516], [5.6, 4.886, 18.295], [3.077, 6.582, 21.623], [2.113, 3.811, 17.24], [5.603, 6.582, 21.825], [4.486, 1.33, 22.111], [0.677, 4.833, 23.637], [8.128, 6.314, 15.097], [8.326, 10.081, 21.628], [7.074, 10.081, 23.211], [9.736, 4.831, 22.112], [8.369, 8.33, 23.585], [0.328, 3.332, 16.118], [0.678, 8.328, 23.638], [2.731, 6.556, 19.53], [2.517, 5.528, 16.442], [6.267, 4.734, 13.883], [9.401, 6.791, 17.815], [4.269, 1.175, 19.956], [7.121, 4.582, 19.556], [8.325, 6.581, 21.629], [0.353, 6.58, 21.817], [5.926, 4.83, 23.636], [9.049, 3.674, 15.043], [3.186, 0.092, 14.944], [4.489, 4.83, 22.107], [5.924, 1.33, 23.638], [3.072, 3.076, 21.624], [3.117, 1.332, 23.587], [4.291, 4.889, 19.971], [8.322, 3.084, 21.627], [3.72, 5.1, 14.985], [5.605, 10.082, 21.819], [10.239, 5.105, 12.201], [4.404, 8.029, 12.656], [9.708, 2.903, 17.871], [4.607, 3.016, 18.152], [7.46, 4.577, 15.241], [1.741, 9.658, 17.574], [6.113, 7.233, 13.863], [5.821, 10.153, 14.322], [0.593, 5.396, 15.739], [9.661, 6.562, 15.96], [1.615, 1.32, 12.633], [0.933, 1.494, 16.628], [0.902, 2.97, 14.184], [0.193, 1.276, 18.335], [0.349, 3.072, 10.684], [1.796, 1.412, 19.289], [10.387, 8.243, 15.707], [4.667, 3.841, 14.002], [9.875, 3.758, 13.373], [1.699, 10.498, 15.928]]}, "structure_after_r2SCAN": {"cell_angstrom": [10.5, 10.5, 29.0], "elements": "O O O Si O O Si Si O O O O O O Si O O Si Si O O O Si O O Si Si Si Si O O O Si Si O O O O O O O O O Si O Si O O O O O O Si Si Si O Si O Si O Si O O Si O Si Si O O O O O O O Hf O O O Hf O O O Hf O O O O Hf Hf Hf O Hf Hf Hf O Hf Hf O Hf O Hf Hf O O O Hf Hf O O O O O Hf O O O Hf O O O Hf Hf O Hf O Hf Hf O O O O O O O O O Hf O O O O O O O O O O O Ga O Pr O O Ga Pr O O Ga O O O Ga Ga Ga", "tags": "00101011101100111000011000001111010101111000110011001100011111110000110021212221121112122211212111211121221221111212221222212111111222112222121211111111111111111111", "positions_angstrom": [[1.993, 1.491, 8.955], [4.124, 2.274, 7.558], [0.376, 0.167, 11.296], [9.264, 4.665, 6.034], [7.537, 8.337, 12.44], [5.684, 2.677, 5.527], [5.026, 8.979, 9.24], [3.765, 4.443, 11.018], [8.79, 9.034, 10.191], [8.797, 4.752, 7.588], [4.233, 3.557, 12.248], [0.619, 5.638, 9.548], [2.145, 7.383, 8.018], [10.11, 0.345, 8.71], [5.952, 6.15, 9.562], [10.354, 8.6, 12.892], [3.574, 3.358, 9.829], [0.971, 0.713, 7.948], [4.201, 2.12, 5.952], [4.209, 0.537, 5.59], [8.827, 8.846, 6.044], [2.112, 8.47, 19.531], [8.699, 10.388, 9.306], [0.707, 1.694, 6.665], [6.186, 9.282, 6.023], [2.077, 8.446, 6.786], [9.853, 7.606, 6.353], [4.667, 9.713, 6.411], [4.846, 0.63, 13.949], [4.65, 6.496, 17.434], [7.172, 6.836, 10.377], [6.551, 4.852, 8.795], [0.854, 7.152, 8.983], [9.241, 2.441, 10.844], [7.365, 2.613, 7.657], [4.772, 5.62, 10.573], [4.688, 10.034, 8.0], [4.834, 2.169, 14.406], [2.223, 9.287, 12.233], [0.85, 8.119, 10.299], [4.216, 0.315, 12.416], [10.065, 7.369, 7.98], [2.804, 2.816, 5.379], [7.881, 3.848, 8.575], [6.292, 9.329, 10.199], [7.286, 10.126, 15.219], [1.689, 9.894, 7.39], [1.978, 3.761, 7.656], [8.412, 1.172, 10.25], [5.262, 7.417, 8.733], [3.549, 8.567, 6.11], [7.71, 10.076, 8.047], [3.814, 9.226, 11.915], [0.713, 4.746, 10.893], [2.926, 2.761, 8.525], [8.186, 3.61, 5.361], [1.425, 3.113, 6.271], [3.796, 9.161, 10.282], [10.308, 9.365, 14.336], [8.82, 9.889, 14.744], [7.458, 8.373, 10.872], [9.071, 2.445, 12.427], [7.116, 0.79, 16.323], [0.71, 9.119, 11.582], [9.304, 6.249, 5.617], [7.235, 2.443, 6.035], [7.643, 9.903, 6.436], [7.726, 0.898, 5.745], [8.53, 3.637, 10.001], [2.259, 4.927, 11.353], [0.268, 4.088, 5.7], [0.856, 7.983, 5.802], [8.962, 4.928, 23.292], [9.819, 8.407, 19.594], [2.418, 3.175, 22.916], [2.399, 4.914, 19.364], [8.96, 1.428, 23.288], [0.947, 10.176, 21.531], [10.333, 8.425, 21.817], [4.736, 8.371, 19.534], [7.163, 9.659, 18.603], [0.945, 3.177, 21.529], [5.896, 8.418, 17.734], [10.228, 10.29, 17.792], [10.13, 4.959, 19.736], [3.67, 10.183, 21.333], [2.194, 7.012, 17.463], [2.419, 10.176, 22.918], [2.419, 6.674, 22.912], [7.67, 6.676, 22.92], [7.773, 1.681, 18.98], [3.482, 3.295, 19.179], [5.085, 8.428, 21.814], [3.428, 10.165, 19.144], [3.713, 8.428, 23.284], [8.856, 10.35, 19.255], [8.89, 6.479, 19.197], [7.113, 6.908, 18.308], [7.666, 3.175, 22.917], [6.93, 4.279, 16.44], [6.079, 1.308, 17.956], [9.147, 3.234, 19.213], [1.27, 1.427, 23.344], [4.799, 10.215, 17.647], [3.713, 4.925, 23.282], [10.333, 1.426, 21.817], [0.801, 8.436, 17.928], [6.522, 8.43, 23.344], [6.195, 3.175, 21.526], [6.64, 8.702, 15.827], [10.2, 1.454, 19.743], [0.952, 10.523, 14.329], [6.11, 5.019, 18.003], [3.671, 6.678, 21.328], [2.683, 4.001, 16.838], [6.197, 6.678, 21.53], [5.08, 1.425, 21.817], [1.272, 4.929, 23.342], [8.482, 6.382, 14.949], [8.921, 10.176, 21.333], [7.668, 10.176, 22.916], [10.331, 4.926, 21.817], [8.963, 8.426, 23.29], [0.9, 3.435, 15.826], [1.272, 8.423, 23.343], [3.293, 6.677, 19.226], [3.005, 5.735, 16.084], [6.716, 4.686, 13.586], [9.955, 6.813, 17.54], [4.842, 1.271, 19.707], [7.736, 4.654, 19.12], [8.919, 6.676, 21.334], [0.947, 6.675, 21.522], [6.521, 4.926, 23.341], [9.494, 3.754, 14.984], [3.855, -0.202, 14.92], [5.084, 4.926, 21.812], [6.519, 1.425, 23.343], [3.666, 3.172, 21.329], [3.712, 1.428, 23.292], [4.872, 4.998, 19.699], [8.917, 3.18, 21.332], [4.313, 5.404, 14.657], [6.199, 10.177, 21.524], [10.282, 5.14, 12.143], [4.588, 8.109, 12.697], [10.329, 2.986, 17.592], [5.114, 3.113, 17.926], [7.886, 4.619, 14.982], [2.248, 9.785, 17.358], [6.319, 7.132, 13.81], [6.335, 10.487, 13.956], [1.088, 5.524, 15.379], [10.104, 6.622, 15.654], [1.944, 1.431, 12.238], [1.608, 1.629, 16.344], [1.225, 2.967, 13.855], [0.799, 1.349, 18.015], [0.38, 3.063, 10.684], [2.367, 1.52, 19.024], [10.796, 8.348, 15.561], [5.074, 3.891, 13.824], [10.095, 3.699, 13.236], [2.262, 10.568, 15.667]]}, "notes_on_the_results": {"known_limit": "Where our DFT code holds a lanthanide's 4f shell in the core, it uses pslibrary's PAW files with an added f projector. That projector was set by agreement with VASP, so a repeat in VASP isn't wholly independent. "}, "run_times": ["melt and quench of 2 cells with the learned potential PET-MAD, 64 runs (164 atoms): 2,189 to 5,315 s each on 4 vCPUs (AMD EPYC, Intel Xeon).", "r²SCAN relaxation in our DFT code, 127 runs (164 atoms): 112 to 1,288 s each on 16 vCPUs (AMD EPYC, Intel Xeon).", "HSE06 single point in our DFT code, 4 runs (164 atoms): 423 to 804 s each on 16 vCPUs (AMD EPYC, Intel Xeon).", "r²SCAN relaxation in our DFT code (164 atoms): 599 s on 16 vCPUs (AMD EPYC)."]}